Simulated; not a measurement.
{"formula": "BaGe", "space_group": "Cmcm", "property": "phonon-limited electrical resistivity", "method": {"name": "Harmonic phonons and their coupling to the electrons by linear response in r²SCAN, without spin–orbit coupling, and then the Boltzmann equation, whose result our own script scales to the converged plasma energy", "program": "dft", "known_error": "In our tests it gave 0.35 to 1.6 times the measured resistivities of 37 compounds, and typically 0.85 times."}, "notes": ["The mesh of phonons stands for a supercell 12 Å wide. The electrons' smearing of 0.4 eV, with which the phonons were calculated, can hide a weak charge-density wave. For the sums over the Fermi surface, the phonons and their coupling were interpolated onto a much denser mesh.", "The resistivity that is given without an axis is the inverse of the conductivity's mean over directions, the mean free path is a mean too, and the plasma energy a root mean square.", "In our tests on 20 superconductors, λ in r²SCAN was typically 1.5 times the value inferred from experiment."], "caution": "Some of these results are doubtful; see the notes after them.", "values": {"resistivity_300K_microohm_cm": 66, "resistivity_by_axis_300K_microohm_cm": {"a": 70, "b": 340, "c": 35}, "resistivity_rise_300K_percent_per_K": 0.35, "resistivity_77K_microohm_cm": 13, "resistivity_of_8nm_wire_along_best_of_three_axes_300K_microohm_cm": 66, "current_weighted_mean_free_path_300K_nm": 12, "drude_lifetime_300K_fs": 23, "electronic_thermal_conductivity_by_wiedemann_franz_300K_W_per_m_K": 11, "plasma_energy_eV": 1.8, "plasma_energy_by_axis_eV": {"a": 1.8, "b": 0.79, "c": 2.5}, "root_mean_square_fermi_speed_1e6_m_per_s": 0.41, "states_of_both_spins_at_fermi_level_per_eV_per_atom": 0.25, "electron_phonon_coupling_lambda": 0.18, "transport_electron_phonon_coupling": 0.2, "phonon_energy_below_which_half_of_the_transport_coupling_lies_meV": 12, "phonon_energy_below_which_half_of_the_resistivity_at_77K_lies_meV": 11}, "structure": {"cell": {"a": 5.08, "b": 12.061, "c": 4.322}, "sites": [["Ba", "4c", 0, 0.1365, 0.25], ["Ge", "4c", 0, 0.4361, 0.25]], "relaxed_in": "r²SCAN", "starting_structure": "a measured one from the Crystallography Open Database"}, "ground_state": {"method": "r²SCAN", "program": "dft", "energy_above_hull_meV_per_atom": 0, "magnetic_order": "none"}, "notes_on_the_results": {"notes": ["In μΩ cm, the resistivity is 1207 times the transport coupling, λ_tr, over the square of the plasma energy in eV, times 0.98 for how fully 300 K excites the phonons, and times 0.91 for the rest: the current favours the states that scatter least, and the bands change within kT of the Fermi level. The rise with temperature and the value at 77 K are by Ziman's formula, which at 77 K lay 10 to 80% above the full Boltzmann equation in our tests.", "The wire is a square one along c, the best of three directions at right angles, whose walls scatter every electron diffusely. Wires in other directions may differ: in our two tests on cubic metals, they gave up to 7% more in NiAl, and about twice as much in ReO₃.", "The mean free path isn't scaled to the converged plasma energy, and its convergence with the mesh for the Fermi surface wasn't checked. With an eighth of the points on the mesh for the Fermi surface, the resistivity comes out within 1%, and the wire's differs by under 1%. The full mesh's density of states is within 3% of the converged one. The phonons' own mesh wasn't refined. The phonons were calculated directly at none of the wavevectors that would double the primitive cell, so an instability there could be missed."]}, "run_times": {"this_property": ["r²SCAN single point (4 atoms, 80 k-points): 5 s on 4 vCPUs (AMD EPYC).", "r²SCAN relaxation (4 atoms, 270 k-points, 3 steps): 9 s on 4 vCPUs (AMD EPYC).", "r²SCAN relaxation (4 atoms, 1,760 k-points, 4 steps): 12 s on 16 vCPUs (AMD EPYC).", "r²SCAN DFPT electron–phonon coupling with its ground state, Boltzmann resistivity and Eliashberg equations (4 atoms, 405 k-points, 15-point q-mesh, 7,680-point fine k- and q-mesh): 81 min on 60 vCPUs (Intel Xeon).", "Together these used 81 vCPU-hours."]}}